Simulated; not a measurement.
{"step": "Mo((CH3)3CN)2Cl2* → Mo(CH3C(CH2)(CH3)N)((CH3)3CN)Cl2* + H*", "covered_by": "N*, 12 in the cell, or 6.8 a nm²", "face": "Mo(110)", "about": "Part of a network of reactions for the thermal atomic layer deposition of Mo on itself. The slab was cut from the crystal at rev-vdW-DF2's lattice (a = 3.149 Å), and is 6.7 Å thick, with its lowest 50% of atoms held. In rev-vdW-DF2's tests of this slab with Cl, CO and an adatom, a finer k-mesh than the energies' moved an energy of adsorption by up to 0.03 eV (1.5%), a wider cell (where the site was the same) by 0.02 eV (0.8%), and more held layers by 0.02 eV (0.9%), where the percentages are of those energies' mean size. ", "method": "Plane-wave PAW DFT in our DFT code. rev-vdW-DF2 made the structures and vibrations, from starts that learned potentials proposed, and r²SCAN+rVV10, optB88-vdW and RPBE are single points on those structures. optB88-vdW is close kin to rev-vdW-DF2, so their agreement shows little. RPBE has no dispersion, so it binds large fragments too weakly, to the slab and to each other. A star marks what is adsorbed. Energies are electronic, with no zero-point energy unless they say so. PET-MAD ran with D3 dispersion. The slab is Mo100, with its lowest 50 atoms held, in a cell of 1.75 nm² by 25 Å, with a dipole correction. Its k-mesh is 2×2 shifted for structures and 3×3 for energies, which are extrapolated from a Gaussian smearing of 0.2 eV. Each energy had a search for lower electronic states. rev-vdW-DF2's also tested for a magnet, and the other methods have spin only where it found one. In a bond or a structure the slab's atoms are marked (s) and the layer's (l), and z is from the slab's highest atom under the layer alone. Atoms count as bonded within 1.22 times the sum of their covalent radii plus 0.1 Å, and hollows of different stacking aren't told apart. Wavenumbers are with the slab held still, so by the reduced mass the stretch of a bond to one of its atoms is too low, by up to about half where that atom is much the lighter. The layer is held still too, so the stretch of a heavy atom's bond to one of its light atoms can be several times too low. The layer's copies are spectators, and whatever the equation names is added to them. Every structure has that same count, which stay whole on the slab but are arranged anew, and its energy is taken against the layer alone, as its own search arranged it, which needn't be the lowest way. What is added can squeeze the spectators into the rest of a small cell, which can cost more than on a wide face at this coverage. Only a metal atom that is added, bare or in a complex, may bond to spectators, and not if one of its ligands is their like. Any other bond to one counts as another species, and so as another step. Whether such a layer would form, or last at a process's temperature, isn't tested here. Each reactant and product is at its lowest found, in a cell of its own with the whole layer. But Mo((CH3)3CN)2Cl2* was sought by landing the free molecule, so a lower form may lie behind a barrier. A path may pass through such a form, and the values still count from the given one.", "the_layer_alone_in_rev-vdW-DF2": {"copies_by_their_bonds": {"N to 3 Mo": 8, "N to 4 Mo": 4}}, "search": "The learned potential PET-MAD began 18 scans and 40 guesses with the bonds half made, tried tops in 80 further arrangements of the spectators, and refined the lowest. A further search put DFT's top on the clean face among the spectators. DFT tried only the lowest few paths, and a lower one may exist. Moves between sites, of the spectators too, are taken to be faster than the step.", "known_errors": ["Against 15 barriers of small molecules on Ru, Rh, Ir and NiAl, derived from measurements (three are those of functionals that match molecular beams, one of them RPBE), the mean absolute error was 0.41 eV (46% of the mean size) in rev-vdW-DF2, 0.50 (55%) in r²SCAN+rVV10, 0.35 (39%) in optB88-vdW and 0.16 (18%) in RPBE. On average rev-vdW-DF2 put the 7 from the gas 0.56 eV (77%) too low, the 5 splittings on the surface 0.29 eV (31%) too low and the 3 recombinations 0.28 eV (22%) too high. In rev-vdW-DF2, 29 differences between them of over 0.2 eV (0.87 on average) were 58% off, and 86% had the right sign. So rev-vdW-DF2 missed our pass mark (0.2 eV and 25%, with differences under 50% off and 85% right in sign). RPBE met it. Trends between faces are barely tested. No measured case had a halogen, a precursor or a large ligand, or was on Mo or a silicide.", "In all 26 whole reactions that were checked against tabulated enthalpies (of metal halides, carbonyls and RuO₄), all four methods put the way from the gaseous precursor to the film too far uphill, by a mean 1.6 to 1.9 eV a molecule (47% to 57% of the mean size). Their spread doesn't show this error, and how it's shared among the steps is unknown.", "That check is of clean faces. Among spectators only two values were checked, water's binding among O on Ru and CO's barrier to burning among O on Rh (with 0.44 of a layer, against the measured 0.5), and the mean absolute error was 0.18 eV (20% of the mean size) in rev-vdW-DF2, 0.33 (37%) in r²SCAN+rVV10, 0.18 (21%) in optB88-vdW and 0.27 (30%) in RPBE. These are too few for a pass.", "A lower arrangement may exist. A fragment that is no step's reactant has seldom had such a start.", "Of 161 random states and tops on covered faces, a search twice as long from another seed found one lower by over 0.1 eV for 29 (18%), by 1.12 eV at most, and only a higher one for 25. It found one for 1 of the 2 that had none.", "In 14 random cases with no spin in the narrower cells, VASP's r²SCAN+rVV10 gave the saddles' heights over their two ends within 0.008 eV of this program's on average (1.0% of their mean size), and 0.04 eV at worst."], "outcome": "The top is a saddle that was converged on DFT's forces, with a negative curvature along its mode. DFT relaxations from its two sides gave the structures before and after it. Those could stop at 0.05 eV/Å, so either may be a shelf and no true minimum.", "top_above_the_reactants_eV": {"covered": {"rev-vdW-DF2": 1.05, "r²SCAN+rVV10": 1.16, "optB88-vdW": 1.12, "RPBE": 1.1, "range": "0.11 eV, 10% of their mean size (0.11 eV without RPBE)"}, "clean": {"rev-vdW-DF2": 0.7, "r²SCAN+rVV10": 0.73, "optB88-vdW": 0.81, "RPBE": 0.86}}, "top_above_the_free_molecule_eV": {"covered": {"rev-vdW-DF2": -2.28, "r²SCAN+rVV10": -2.69, "optB88-vdW": -2.28, "RPBE": 1.34, "range": "4.03 eV, 188% of their mean size (0.41 eV without RPBE)", "signs": "differ, but only by RPBE's"}, "clean": {"rev-vdW-DF2": -4.83, "r²SCAN+rVV10": -5.39, "optB88-vdW": -4.73, "RPBE": -1.46}}, "top_above_the_products_eV": {"covered": {"rev-vdW-DF2": 1.36, "r²SCAN+rVV10": 1.44, "optB88-vdW": 1.29, "RPBE": 1.15, "range": "0.29 eV, 22% of their mean size (0.15 eV without RPBE)"}, "clean": {"rev-vdW-DF2": 1.46, "r²SCAN+rVV10": 1.63, "optB88-vdW": 1.36, "RPBE": 0.94}}, "reaction_energy_eV": {"covered": {"rev-vdW-DF2": -0.31, "r²SCAN+rVV10": -0.28, "optB88-vdW": -0.18, "RPBE": -0.05, "range": "0.26 eV, 127% of their mean size (0.13 eV without RPBE)", "signs": "agree"}, "clean": {"rev-vdW-DF2": -0.76, "r²SCAN+rVV10": -0.9, "optB88-vdW": -0.55, "RPBE": -0.08}}, "rise_of_the_top_from_the_clean_face_eV": {"rev-vdW-DF2": 2.55, "r²SCAN+rVV10": 2.7, "optB88-vdW": 2.45, "RPBE": 2.8, "range": "0.35 eV, 13% of their mean size (0.25 eV without RPBE)", "signs": "agree"}, "entrance": "PET-MAD pressed the molecule through the layer onto the slab and lifted it off in several ways, and DFT relaxed only the highest point of the lowest one or two, with the height of its centre held and springs that keep its bonds from stretching far, which can raise it. A point whose layer then moved by over 0.8 Å is passed over, so the easiest way in may be lower. It lay 3.1 Å from the slab, and at -0.63 eV against the free molecule in rev-vdW-DF2. So no clear barrier over the gas was seen, but the potential may hide one further in.", "rates": {"about": "By transition-state theory, at kT/h over the highest in free energy of the top and the two sides, with no tunnelling, diffusion or count of equivalent paths. Where two fragments meet, a constant is per site, and is to be multiplied by both coverages. The adsorbate's atoms vibrate harmonically on a rigid slab, with imaginary modes and those under 50 cm⁻¹ raised to that, which understates the entropy of what is loosely bound. They leave out the layer's own vibrations and the entropy of its arrangements.", "°C": [200, 300, 400], "forward": {"rev-vdW-DF2_zero_point_change_to_the_top_eV": -0.17, "rev-vdW-DF2_prefactor_over_the_top_at_300_°C_per_s": "3.0e+12", "log10_rate_constant_per_s": {"rev-vdW-DF2": [3.1, 4.7, 5.9], "r²SCAN+rVV10": [1.9, 3.8, 5.1], "optB88-vdW": [2.3, 4.1, 5.4], "RPBE": [2.5, 4.3, 5.5], "range": [1.2, 0.9, 0.8], "range_without_RPBE": [1.2, 0.9, 0.8]}}, "backward": {"rev-vdW-DF2_zero_point_change_to_the_top_eV": 0.0, "rev-vdW-DF2_prefactor_over_the_top_at_300_°C_per_s": "6.2e+12", "log10_rate_constant_per_s": {"rev-vdW-DF2": [-1.7, 0.8, 2.7], "r²SCAN+rVV10": [-2.6, 0.2, 2.1], "optB88-vdW": [-1.0, 1.4, 3.2], "RPBE": [0.5, 2.7, 4.2], "range": [3.1, 2.5, 2.1], "range_without_RPBE": [1.6, 1.2, 1.1]}}, "from_the_gas": {"about": "Of an ideal gas that is trapped at every collision, and then either leaves or takes this step, on 15 sites a nm². It assumes a free way to where the path begins, which may be a ready hole in the layer, so the real chance may be orders of magnitude lower.", "collisions_per_site_and_s_at_10_Pa": [4600.0, 4200.0, 3900.0], "log10_chance_per_collision_if_the_way_in_is_free": {"rev-vdW-DF2": [0.0, 0.0, 0.0], "r²SCAN+rVV10": [0.0, 0.0, 0.0], "optB88-vdW": [0.0, 0.0, 0.0], "RPBE": [-21.6, -19.3, -17.6], "range": [21.6, 19.3, 17.6], "range_without_RPBE": [0.0, 0.0, 0.0]}}}, "in_rev-vdW-DF2": {"apart": {"Mo((CH3)3CN)2Cl2*": "Mo to 4 Mo; N to 2 Mo; N to 1 Mo; Cl to 2 Mo; Cl to 1 Mo", "Mo(CH3C(CH2)(CH3)N)((CH3)3CN)Cl2*": "Mo to 4 Mo; C to 3 Mo; C to 1 Mo; N to 3 Mo; N to 1 Mo; Cl to 2 Mo (×2)", "H*": "H to 3 Mo"}, "along_the_path": {"before": {"eV_against_the_top_on_the_structures_mesh": -1.04, "parting_C25–H26_Å": 1.1, "bonded": "Mo to 4 Mo; N to 2 Mo; N to 1 Mo; Cl to 2 Mo; Cl to 1 Mo"}, "top": {"eV_against_the_top_on_the_structures_mesh": 0.0, "parting_C25–H26_Å": 1.68, "bonded": "Mo to 5 Mo; N to 1 Mo (×2); C to 1 Mo; H to 2 Mo; Cl to 2 Mo; Cl to 1 Mo"}, "after": {"eV_against_the_top_on_the_structures_mesh": -0.22, "parting_C25–H26_Å": 2.35, "bonded": "Mo to 5 Mo; N to 2 Mo; C to 1 Mo; H to 3 Mo; N to 1 Mo; Cl to 2 Mo; Cl to 1 Mo"}}, "at_the_top": {"bonds_to_the_slab_Å": {"Mo1–Mo(s)": [2.41, 3.0, 3.0, 3.08, 3.38], "N15–Mo(s)": [2.07], "C25–Mo(s)": [2.35], "H26–Mo(s)": [1.81, 2.11], "N29–Mo(s)": [1.98], "Cl30–Mo(s)": [2.54, 2.7], "Cl31–Mo(s)": [2.62]}, "own_bonds_Å": {"C2–C6": 1.53, "C6–C7": 1.54, "C6–C11": 1.53, "Mo1–N15": 1.94, "C6–N15": 1.5, "C16–C20": 1.53, "C20–C21": 1.53, "C20–C25": 1.53, "Mo1–N29": 1.93, "C20–N29": 1.47, "Mo1–Cl30": 2.91, "Mo1–Cl31": 2.4}, "bader_charge_e": -1.58, "bader_charges_e": {"Mo1": 1.26, "C2": 0.02, "C6": 0.32, "C7": -0.01, "C11": 0.02, "N15": -1.11, "C16": 0.02, "C20": 0.36, "C21": 0.02, "C25": -0.23, "N29": -1.12, "Cl30": -0.57, "Cl31": -0.56}, "work_function_eV": {"the_layer_alone": 5.23, "with_it": 4.52}, "wavenumbers_cm-1": "821i 67 72 83 92 101 110 123 131 135 154 164 168 190 206 210 219 229 232 240 252 264 278 282 299 310 333 375 386 394 412 465 483 506 519 550 610 638 740 768 804 871 888 904 908 919 921 959 983 997 1004 1007 1045 1133 1142 1190 1191 1199 1201 1332 1338 1344 1361 1366 1387 1411 1419 1422 1426 1430 1437 1441 1447 1453 1455 1600 2939 2941 2942 2943 2945 2948 3000 3005 3008 3010 3017 3024 3026 3028 3032 3035 3049", "to_the_nearest_spectators_Å": ["H13–N(l) 2.43", "H26–N(l) 2.63", "H26–N(l) 2.66"], "structure_Å": "Mo1 0.00 0.00 1.95; C2 2.43 2.95 3.33; H3 3.11 2.10 3.18; H4 2.68 3.74 2.60; H5 2.60 3.37 4.33; C6 0.96 2.52 3.20; C7 0.65 1.59 4.39; H8 0.71 2.17 5.32; H9 -0.37 1.18 4.34; H10 1.37 0.76 4.47; C11 0.01 3.71 3.26; H12 -1.03 3.39 3.16; H13 0.23 4.45 2.47; H14 0.13 4.23 4.22; N15 0.76 1.79 1.90; C16 -3.25 1.43 4.02; H17 -2.40 1.88 4.56; H18 -4.10 1.35 4.72; H19 -3.53 2.09 3.19; C20 -2.89 0.03 3.51; C21 -2.49 -0.90 4.67; H22 -2.23 -1.90 4.30; H23 -1.63 -0.49 5.21; H24 -3.33 -0.99 5.37; C25 -4.04 -0.56 2.68; H26 -4.25 0.42 1.34; H27 -4.05 -1.66 2.66; H28 -5.04 -0.19 2.93; N29 -1.85 0.09 2.47; Cl30 -0.71 -2.82 2.03; Cl31 2.14 -0.96 2.48; Mo(s) -2.72 -0.36 0.75; Mo(s) -0.21 -0.75 -0.34; Mo(s) -1.04 1.86 -0.16; Mo(s) 2.56 -0.80 -0.11; Mo(s) 1.54 1.81 -0.02; Mo(s) -3.82 1.90 -0.10; Mo(s) -2.14 -2.96 -0.25; Mo(s) 0.48 -3.28 -0.17; N(l) 1.90 5.36 0.96; N(l) -6.85 0.21 0.95; N(l) -5.22 2.88 1.00"}}, "notes": ["Some of the clean face's values are from a cell of another width.", "In RPBE the reactant lies above the free molecule at this structure, so barriers and rates from that state mean little there."], "doubts": ["Some of these results are doubtful; see the notes after them."], "notes_on_the_results": {"doubts": ["Mo((CH3)3CN)2Cl2*, with the layer, moves an atom of the slab by about 0.89 Å, so it doesn't simply lie on the face as that was cut.", "On PET-MAD 17 of 56 starts of Mo((CH3)3CN)2Cl2* broke up, so it may split where it reaches the slab, as most of those starts put it in a ready hole in the layer. Its state is only the lowest that stayed whole.", "In rev-vdW-DF2 1 of 5 starts of Mo((CH3)3CN)2Cl2* on the clean face didn't stay as they were. The lowest of those became Mo((CH3)3CN)2Cl* + Cl*, 0.01 eV below the given state, which may be short-lived.", "On PET-MAD 58 of 112 starts of Mo((CH3)3CN)2Cl2* on the clean face broke up, so it may split as it lands. Its state is only the lowest that stayed whole.", "Mo(CH3C(CH2)(CH3)N)((CH3)3CN)Cl2*, with the layer, moves an atom of the slab by about 1.32 Å, so it doesn't simply lie on the face as that was cut.", "The top, with the layer, moves an atom of the slab by about 1.09 Å, so it doesn't simply lie on the face as that was cut."]}, "run_times": ["a search for a fragment's layers with the learned potential PET-MAD (137 atoms): 4,764 s on 16 vCPUs (AMD EPYC).", "anneals by molecular dynamics, and relaxations with a learned potential, and not DFT (112 atoms): 35 s on one shared H100.", "relaxations with a learned potential, and not DFT (112 atoms): 1 s on one shared H100.", "rev-vdW-DF2 relaxation of a slab in our DFT code, 5 runs (112 atoms): 151 to 365 s each on 16 vCPUs (AMD EPYC, Intel Xeon).", "rev-vdW-DF2 single point on a slab in our DFT code, with a search for lower electronic states, 3 runs (112 atoms): 185 to 547 s each on 16 vCPUs (AMD EPYC, Intel Xeon).", "a search for a fragment's poses with the learned potential PET-MAD (131 atoms): 2,173 s on 16 vCPUs (AMD EPYC).", "a search for a step's saddles with the learned potential PET-MAD, 3 runs (131 to 143 atoms): 890 to 1,814 s each on 16 vCPUs (AMD EPYC, Intel Xeon).", "a search for a fragment's poses among spectators with the learned potential PET-MAD (143 atoms): 1,601 s on 16 vCPUs (Intel Xeon).", "rev-vdW-DF2 search for a saddle and its ends in our DFT code, with the learned potential PET-MAD choosing the steps, 3 runs (143 atoms): 1,407 to 1,984 s each on 16 vCPUs (AMD EPYC, Intel Xeon).", "r²SCAN+rVV10 single point on a slab in our DFT code, with a search for lower electronic states, 2 runs (112 to 143 atoms): 741 to 809 s each on 16 vCPUs (Intel Xeon).", "optB88-vdW single point on a slab in our DFT code, with a search for lower electronic states, 2 runs (112 to 143 atoms): 105 to 318 s each on 16 vCPUs (AMD EPYC, Intel Xeon).", "RPBE single point on a slab in our DFT code, with a search for lower electronic states, 2 runs (112 to 143 atoms): 73 to 387 s each on 16 vCPUs (AMD EPYC, Intel Xeon).", "a run of our DFT code that needed more memory (143 atoms): 808 s on 16 vCPUs (Intel Xeon).", "rev-vdW-DF2 single point on a slab in our DFT code, with a search for lower electronic states (143 atoms): 310 s on 32 vCPUs (Intel Xeon).", "rev-vdW-DF2 force constants of an adsorbate by finite differences in our DFT code, 6 runs (143 atoms): 1,512 to 2,308 s each on 16 vCPUs (AMD EPYC, Intel Xeon)."]}